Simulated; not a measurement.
{"formula": "KI4", "space_group": "P1", "property": "electric field gradients and quadrupole couplings", "method": {"name": "r²SCAN+rVV10", "program": "dft", "known_error": "In our tests on 74 crystals, 83 quadrupole couplings of various elements lay typically 10% from the measured ones, and within 25% four times in five, though small ones can be far off."}, "notes": ["The gradients are for atoms at rest. Vzz is the tensor's principal value of largest size. A coupling is the size of eQVzz/h, for the isotope's tabulated quadrupole moment Q (Stone, IAEA, INDC(NDS)-0833, 2021). A site's number counts its element's sites in the structure's order.", "Spin–orbit coupling is left out, which can move the gradients at and beside I. In our tests it moved some heavy elements' by next to nothing, and Bi's in Bi₂Se₃ by over half."], "caution": "Some of these results are doubtful; see the notes after them.", "values": {"sites": {"K": {"Vzz_1e21_V_per_m2": 0.49, "asymmetry": 0.36, "isotope": "39K", "quadrupole_coupling_size_MHz": 0.712, "highest_NQR_line_MHz": 0.363}, "I1": {"Vzz_1e21_V_per_m2": 99.8, "asymmetry": 0.07, "Vzz_axis": "towards a neighbouring I", "isotope": "127I", "quadrupole_coupling_size_MHz": 1661, "highest_NQR_line_MHz": 498}, "I2": {"Vzz_1e21_V_per_m2": 103, "asymmetry": 0.07, "Vzz_axis": "along b (towards a neighbouring I)", "isotope": "127I", "quadrupole_coupling_size_MHz": 1718, "highest_NQR_line_MHz": 515}, "I3": {"Vzz_1e21_V_per_m2": 103, "asymmetry": 0.09, "Vzz_axis": "along b (towards a neighbouring I)", "isotope": "127I", "quadrupole_coupling_size_MHz": 1709, "highest_NQR_line_MHz": 512}, "I4": {"Vzz_1e21_V_per_m2": 101, "asymmetry": 0.06, "Vzz_axis": "towards a neighbouring I", "isotope": "127I", "quadrupole_coupling_size_MHz": 1679, "highest_NQR_line_MHz": 503}}}, "structure": {"cell": {"a": 5.065, "b": 6.003, "c": 8.571, "alpha": 76.58, "beta": 73.16, "gamma": 65.24}, "sites": [["K", "1a", 0, 0, 0], ["I", "1a", 0.3958, 0.9229, 0.2938], ["I", "1a", 0.6081, 0.5602, 0.7552], ["I", "1a", 0.6091, 0.0775, 0.7024], ["I", "1a", 0.9263, 0.4387, 0.249]], "relaxed_in": "r²SCAN+rVV10", "starting_structure": "a calculated one from the Alexandria database"}, "ground_state": {"method": "r²SCAN+rVV10", "program": "dft", "energy_above_hull_meV_per_atom": 64, "magnetic_order": "none"}, "notes_on_the_results": {"notes": ["By Löwdin's projections, I2's p orbital along the axis of Vzz holds 1.29 electrons, and the two across it 1.95 each on average; I3's p orbital along the axis of Vzz holds 1.28 electrons, and the two across it 1.94 each on average; I4's p orbital along the axis of Vzz holds 1.29 electrons, and the two across it 1.95 each on average. These counts move charge from anions to cations, so they compare only between sites with like neighbours, and to about 0.03 electron. In our tests such counts followed large changes of a gradient, but not always those of about 10%.", "At K, a coarser mesh of k-points may change the gradient by up to a quarter, or by 0.04 × 10²¹ V/m² where it is small.", "The remaining notes are on the crystal's structure and ground state.", "The crystal's structure is within 0.1 Å of space group C2.", "Another structure of this formula, one built by analogy with a form of CsI₄, in space group P2_1/c, lies 55 meV per atom below the crystal.", "In our runs, under 1% of the halogen-rich crystals that began from a measured structure were metals without moments. So the real crystal may distort, split its valences or take moments, and have a gap, though HSE06 seldom opened one in such a metal's own structure."]}, "run_times": {"this_property": ["r²SCAN+rVV10 single point with electric field gradients, 2 runs (5 atoms): 44 s (1,792 k-points) and 61 s (936 k-points) on 16 vCPUs.", "r²SCAN+rVV10 single point (5 atoms, 400 k-points): 42 s on 16 vCPUs (Intel Xeon).", "Together these used 39 vCPU-minutes."]}}